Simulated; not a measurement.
{"formula": "La21Mn8In7C12", "space_group": "Fm-3m", "property": "relaxed structure and formation energy", "method": {"name": "r²SCAN", "program": "dft", "known_error": "On magnetic metals in our tests, it missed measured formation enthalpies by 0.08 eV per atom and volumes by 2% on average. Its competing phases and elements may have used any of our builds. Put on one zero, their energies agreed within 0.13 meV per atom in nine of ten, but about one magnetic run in fifty ended in another state."}, "notes": ["A learned potential took the relaxation's first steps, and DFT finished it. No distortion of lower symmetry was looked for, except any that an order of spins or orbitals brings, so the crystal may be unstable against one.", "The hull is built from a list of measured and predicted phases of these elements, in the same method. Most of those were relaxed by a learned potential and then loosely by DFT, which in a few left the potential's cell as it was.", "In our tests the cohesive energies of 22 transition metals missed by 0.4 eV per atom on average, and a compound carries its elements' errors in proportion.", "The states at the Fermi level are averaged over about 0.1 eV.", "A label such as La1 counts that element's sites, in the structure's order.", "Our list of phases has no other structure of this formula, so none was compared.", "r²SCAN can give a metal moments that are too large, or that the real one lacks, and can choose the wrong order."], "values": {"formation_energy_eV_per_atom": -0.386, "energy_above_hull_meV_per_atom": 15, "cohesive_energy_eV_per_atom": 4.9, "band_gap_eV": 0.0, "states_at_fermi_level_per_eV_per_atom": 0.85, "unenhanced_sommerfeld_coefficient_mJ_per_K2_per_mol_of_atoms": 2.01, "density_g_per_cm3": 6.14, "volume_Å3_per_atom": 24.23, "magnetic_order": "antiferromagnetic", "kind_of_order_is_decided_in_this_method": true, "net_moment_μB_per_formula_unit": 0.0, "dimensions_of_bonding": 3, "is_polar": false, "nearest_neighbours_Å": {"Mn–C": 1.92, "La–C": 2.67, "La–In": 3.42}, "neighbours": {"La1": "6 In at 3.53 Å and 8 La at 3.87 Å", "La2": "3 C at 2.77 Å, 3 Mn at 3.21 Å, 3 In at 3.42 Å and 7 La (1 at 3.87 and 6 at 4.02 Å)", "La3": "2 C at 2.67 Å (88° apart), 2 Mn at 3.27 Å, 3 In (2 at 3.46 and 1 at 3.99 Å) and 9 La (1 at 3.83, 4 at 3.99 and 4 at 4.02 Å)", "Mn": "3 C at 1.92 Å, 3 Mn at 2.70 Å and 6 La (3 at 3.21 and 3 at 3.27 Å)", "In1": "12 La at 3.99 Å [cuboctahedron]", "In2": "9 La (4 at 3.42, 4 at 3.46 and 1 at 3.53 Å)", "C": "2 Mn at 1.92 Å (89° apart) and 4 La (2 at 2.67 and 2 at 2.77 Å) [CMn₂La₄ octahedron, angles 84 to 95°]"}, "lowest_mixture_of_other_formulas": [{"formula": "La9In3C2", "space_group": "P-3m1", "share_of_atoms": 0.407, "formation_energy_eV_per_atom": -0.479, "structure_is_from": "Alexandria"}, {"formula": "La11Mn3C18", "space_group": "R-3", "share_of_atoms": 0.341, "formation_energy_eV_per_atom": -0.378, "structure_is_from": "the Materials Project"}, {"formula": "Mn", "share_of_atoms": 0.135}, {"formula": "LaIn", "space_group": "I4/mmm", "share_of_atoms": 0.117, "formation_energy_eV_per_atom": -0.66, "structure_is_from": "our own calculations"}], "energy_above_that_mixture_meV_per_atom": 15}, "structure": {"cell": {"a": 16.694}, "sites": [["La", "4a", 0, 0, 0], ["La", "32f", 0.1339, 0.1339, 0.1339], ["La", "48i", 0.5, 0.1688, 0.1688], ["Mn", "32f", 0.3071, 0.3071, 0.3071], ["In", "4b", 0.5, 0.5, 0.5], ["In", "24e", 0.2114, 0, 0], ["C", "48g", 0.1113, 0.25, 0.25]], "relaxed_in": "r²SCAN", "before_relaxation": {"source": "a guess, made by putting other elements into another crystal's structure, and relaxing or resizing it with learned potentials", "space_group": "Fm-3m", "cell": {"a": 16.697}, "sites": [["La", "4a", 0, 0, 0], ["La", "32f", 0.136, 0.136, 0.136], ["La", "48i", 0.5, 0.1707, 0.1707], ["Mn", "32f", 0.3055, 0.3055, 0.3055], ["In", "4b", 0.5, 0.5, 0.5], ["In", "24e", 0.2097, 0, 0], ["C", "48g", 0.1075, 0.25, 0.25]]}}, "notes_on_the_results": {"notes": ["Through its 3 C, La2 shares edges with 3 Mn, and corners with 9 La (La–C–La 95 to 164°). Through its 2 C, La3 shares an edge with 1 La, and corners with 4 La (La–C–La 95°) and 4 Mn. Through its 3 C, Mn shares edges with 3 La, and corners with 6 La and 3 Mn (Mn–C–Mn 89°). That count leaves out In.", "The formation energy is relative to double hcp La, antiferromagnetic δ-Mn (lower in r²SCAN than its usual form), tetragonal In and graphite.", "The relaxed crystal is itself among the listed phases, one built by analogy with a form of La₂₁Mn₈Sn₇C₁₂.", "Against the structure on which the magnetic orders were first compared, the lowest one's relaxation shifts atoms by up to 0.06 Å."]}, "run_times": {"relaxation_and_ground_state": ["The learned potential PET-OMat, first guess at the structure, which DFT may not use (48 atoms): 18 s on 4 vCPUs (AMD EPYC).", "r²SCAN single point (48 atoms, 2×2×2 k-mesh, spin-polarised): 67 s on 4 vCPUs (Intel Xeon).", "r²SCAN single point, 16 runs (light settings): from 23 s (48 atoms, 4×4×4 k-mesh) to 5.5 min (96 atoms, 32 k-points, spin-polarised) on 16 vCPUs, summing to 42 min.", "r²SCAN relaxation, 5 runs (48 atoms): from 64 s (4×4×4 k-mesh, 7 steps) to 4.1 min (4×4×4 k-mesh, spin-polarised, 7 steps) on 16 vCPUs (Intel Xeon), summing to 12 min.", "r²SCAN single point with band energies (48 atoms, 5×5×5 k-mesh, bands at 20 k-points, spin-polarised): 6.7 min on 16 vCPUs (Intel Xeon).", "Together these used 16 vCPU-hours."]}}